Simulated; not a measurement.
{"formula": "Ca2Pd2Au", "space_group": "C2/c", "property": "relaxed structure and formation energy", "method": {"name": "r²SCAN", "program": "dft", "known_error": "On alloys and other crystals with few anions or none in our tests, it missed measured formation enthalpies by 0.05 eV per atom and volumes by 1.5% on average. Its competing phases and elements may have used any of our builds. Put on one zero, their energies agreed within 0.13 meV per atom in nine of ten, but about one magnetic run in fifty ended in another state."}, "notes": ["A learned potential took the relaxation's first steps, and DFT finished it. No distortion of lower symmetry was looked for, except any that an order of spins or orbitals brings, so the crystal may be unstable against one.", "The values with spin–orbit coupling rest on a further run, with no atom moved. All the others leave it out.", "The hull is built from a list of measured and predicted phases of these elements, in the same method. Most of those were relaxed by a learned potential and then loosely by DFT, which in a few left the potential's cell as it was.", "In our tests the cohesive energies of 22 transition metals missed by 0.4 eV per atom on average, and a compound carries its elements' errors in proportion.", "The states at the Fermi level are averaged over about 0.1 eV.", "The formation energy is relative to fcc Ca, fcc Pd (ferromagnetic in r²SCAN, unlike the real metal; the moments lower that metal by about 10 meV per Pd atom) and fcc Au."], "values": {"formation_energy_eV_per_atom": -0.759, "energy_above_hull_meV_per_atom": 12, "cohesive_energy_eV_per_atom": 3.92, "band_gap_eV": 0.0, "states_at_fermi_level_per_eV_per_atom": 0.26, "unenhanced_sommerfeld_coefficient_mJ_per_K2_per_mol_of_atoms": 0.62, "density_g_per_cm3": 7.65, "volume_Å3_per_atom": 21.28, "magnetic_order": "none", "formation_energy_with_spin_orbit_eV_per_atom": -0.758, "band_gap_with_spin_orbit_eV": 0.0, "states_at_fermi_level_with_spin_orbit_per_eV_per_atom": 0.27, "dimensions_of_bonding": 3, "is_polar": false, "nearest_neighbours_Å": {"Pd–Pd": 2.68, "Pd–Au": 2.73, "Ca–Pd": 2.95}, "neighbours": {"Ca": "6 Pd at 2.95 to 3.16 Å, 4 Au at 3.11 to 3.61 Å and 5 Ca at 3.52 to 3.74 Å", "Pd": "2 Pd at 2.68 and 2.94 Å, 2 Au at 2.73 and 2.76 Å and 6 Ca at 2.95 to 3.16 Å", "Au": "4 Pd (2 at 2.73 and 2 at 2.76 Å) and 6 Ca (2 at 3.11, 2 at 3.28 and 2 at 3.31 Å)"}, "lowest_mixture_of_other_formulas": [{"formula": "CaPd2", "space_group": "Fd-3m", "share_of_atoms": 0.6, "formation_energy_eV_per_atom": -0.716, "structure_is_from": "the Materials Project"}, {"formula": "CaAu", "space_group": "P2_1/m", "share_of_atoms": 0.4, "formation_energy_eV_per_atom": -0.853, "structure_is_by_analogy": true}], "energy_above_that_mixture_meV_per_atom": 12}, "structure": {"cell": {"a": 9.747, "b": 5.578, "c": 8.154, "beta": 106.29}, "sites": [["Ca", "8f", 0.151, 0.143, 0.1507], ["Pd", "8f", 0.1303, 0.3694, 0.4978], ["Au", "4e", 0, 0.6976, 0.25]], "relaxed_in": "r²SCAN", "before_relaxation": {"source": "a calculated one from the Alexandria database", "space_group": "C2/c", "cell": {"a": 9.862, "b": 5.633, "c": 8.177, "beta": 106.25}, "sites": [["Ca", "8f", 0.1513, 0.1438, 0.1507], ["Pd", "8f", 0.1305, 0.3689, 0.4968], ["Au", "4e", 0, 0.7019, 0.25]]}}, "notes_on_the_results": {"notes": ["Another structure of this formula, one built by analogy with a form of Ca₂Pd₂Ag, in space group Immm, lies 4 meV per atom below the crystal, which counts as a tie, and its volume is about 2% larger.", "No lower state came from starting with parallel spins.", "Its electrons could fill whole bands, but these overlap the next by at least 1.73 eV."]}, "run_times": {"relaxation_and_ground_state": ["The learned potential PET-MAD, first guess at the structure, which DFT may not use (10 atoms): 12 s on 4 vCPUs (Intel Xeon).", "r²SCAN single point, 2 runs (10 atoms): 12 s (192 k-points, light settings) and 14 s (48 k-points, spin-polarised) on 4 vCPUs (AMD EPYC).", "r²SCAN single point, 3 runs (10 atoms): from 9 s (192 k-points, spin-polarised, light settings) to 15 s (450 k-points) on 16 vCPUs (AMD EPYC), summing to 34 s.", "r²SCAN relaxation, 2 runs (10 atoms): 10 s (192 k-points, 5 steps) and 15 s (450 k-points, 4 steps) on 16 vCPUs (AMD EPYC).", "r²SCAN single point with band energies (10 atoms, 240 k-points, bands at 297 k-points): 25 s on 16 vCPUs (AMD EPYC).", "r²SCAN single point with density of states (10 atoms, 98 k-points, 784-point k-mesh for the density of states): 14 s on 16 vCPUs (AMD EPYC).", "r²SCAN+SOC single point with density of states (10 atoms, 98 k-points, 784-point k-mesh for the density of states): 53 s on 16 vCPUs (AMD EPYC).", "Together these used 43 vCPU-minutes."]}}